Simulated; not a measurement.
{"formula": "CuFe2V3O12", "space_group": "P-1", "property": "magnetic ground state among collinear orders", "method": {"name": "r²SCAN+U (U = 3 eV on Cu, 2.5 eV on Fe and 1 eV on V)", "program": "dft", "known_error": "On oxides and halides with a U in our tests, it told rightly whether a magnet has a net moment or is an antiferromagnet in 158 of 184, missed measured ordered moments by 0.3 μB on average, and gave an order to 10 of 11 that really have none. Its competing phases and elements may have used any of our builds. Put on one zero, their energies agreed within 0.13 meV per atom in nine of ten, but about one magnetic run in fifty ended in another state."}, "notes": ["The moments are spins alone, and a site's is that within a sphere whose radius is about 0.4 of its atom's shortest bond.", "A label such as Fe1 counts that element's sites, in the structure's order.", "In our tests on oxides, the gap in r²SCAN with a U missed measured ones by 0.5 eV on average, and was about as often too wide as too narrow."], "caution": "Some of these results are doubtful; see the notes after them.", "values": {"magnetic_order": "antiferromagnetic", "kind_of_order_is_decided_in_this_method": true, "net_moment_μB_per_formula_unit": 0.0, "site_moments_μB": {"Cu": [0.12, -0.12], "Fe1": [3.87, -3.87], "Fe2": [3.94, -3.94], "V2": [0.05, -0.05], "O2": [0.12, -0.12], "O3": [0.09, -0.09], "O4": [0.04, -0.04], "O6": [0.08, -0.08], "O7": [0.06, -0.06], "O8": [0.07, -0.07], "O10": [0.05, -0.05], "O12": [0.04, -0.04]}, "list_of_orders": [{"order": "the ground state's order (spins opposed in all of the Fe2–Fe2 pairs at 3.20 Å, all of the Fe1–Fe1 pairs at 3.22 Å, all of the Fe1–Fe2 pairs at 4.84 Å and none of the Fe2–Fe2 pairs at 4.96 Å)", "energy_meV_per_magnetic_atom": -10.2}, {"order": "spins opposed in all of the Fe2–Fe2 pairs at 3.20 Å, all of the Fe1–Fe1 pairs at 3.22 Å, all of the Fe1–Fe2 pairs at 4.84 Å and all of the Fe2–Fe2 pairs at 4.96 Å", "energy_meV_per_magnetic_atom": -10.1}, {"order": "spins opposed in all of the Fe2–Fe2 pairs at 3.20 Å, none of the Fe1–Fe1 pairs at 3.22 Å, all of the Fe1–Fe2 pairs at 4.84 Å and none of the Fe2–Fe2 pairs at 4.96 Å", "energy_meV_per_magnetic_atom": -9.2}, {"order": "parallel spins", "energy_meV_per_magnetic_atom": 0}]}, "structure": {"cell": {"a": 6.63, "b": 8.066, "c": 9.747, "alpha": 106.67, "beta": 102.53, "gamma": 102.09}, "sites": [["Cu", "2i", 0.2514, 0.2366, 0.2443], ["Fe", "2i", 0.1208, 0.5674, 0.3902], ["Fe", "2i", 0.4494, 0.2917, 0.9883], ["V", "2i", 0.0902, 0.7764, 0.1118], ["V", "2i", 0.2655, 0.832, 0.7306], ["V", "2i", 0.3821, 0.4037, 0.6681], ["O", "2i", 0.0011, 0.716, 0.725], ["O", "2i", 0.08, 0.6578, 0.2313], ["O", "2i", 0.1611, 0.2801, 0.0133], ["O", "2i", 0.1668, 0.4769, 0.5859], ["O", "2i", 0.1638, -0.0001, 0.2149], ["O", "2i", 0.2698, 0.7348, 0.0144], ["O", "2i", 0.263, 0.8021, 0.5536], ["O", "2i", 0.3144, 0.0491, 0.8246], ["O", "2i", 0.3403, 0.1972, 0.5771], ["O", "2i", 0.369, 0.4828, 0.3522], ["O", "2i", 0.4226, 0.4392, 0.859], ["O", "2i", 0.5008, 0.2311, 0.1852]], "relaxed_in": "r²SCAN+U (U = 3 eV on Cu, 2.5 eV on Fe and 1 eV on V)", "starting_structure": "a calculated one from the Materials Project"}, "ground_state": {"method": "r²SCAN+U", "program": "dft", "energy_above_hull_meV_per_atom": 66}, "notes_on_the_results": {"notes": ["By their coarse meshes of k-points, the list's energies can be several meV off.", "Spins are opposed in all of the Fe2–Fe2 pairs at 3.22 Å and in all of the Fe1–Fe1 pairs at 3.23 Å. The spins form (1 1 −1) layers 2.1 to 2.5 Å apart, two up and two down.", "This is the lowest state found from 34 collinear starts. The list's distances and energies, per Fe, are from rougher runs with fewer k-points, on the structure relaxed from parallel spins. With the two compared states relaxed and with the full k-points, this state lies 10.8 meV per Fe below parallel spins. The list leaves out further states, from −9.2 up.", "The electrons with a U may settle in several states, and this is the lowest that a search found in this cell."]}}